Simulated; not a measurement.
{"material": "amorphous Ta₀.₆Ge₀.₄O₂.₃ on 4H-SiC", "family": "amorphous insulators on GaN and silicon carbide", "design": {"channel": "4H-SiC", "host": "Ta", "guest": "Ge", "share": 0.4, "nitrogen": 0}, "what": "one periodic stack of amorphous Ta₀.₆Ge₀.₄O₂.₃ and 4H-SiC(0001), with two interfaces", "formula": "Ta18C120Ge12H24O81Si120", "method": "Quenched from the melt with the learned potential PET-MAD, and partly relaxed in r²SCAN with the channel's inner planes held. The barriers use this stack's line-up, HSE06 edges for the channel, and dielectric-dependent PBE0 edges for the vibrating glass. The channel is two mirrored halves, whose backs are capped with hydrogen and face each other across a gap.", "check_against_measurements": {"summary": "Barriers for holes were compared with 18 photoemission values from three groups, mostly of simple oxides on GaN. A change of insulator within one group's values was 0.63 eV off, against 1.03 eV for predicting no change, but among the metal oxides alone it was hardly better than predicting no change. Barriers for electrons failed the same check (1.6 eV off, no better than no change), and oxynitrides, the interface's own dipole and the other properties are unchecked.", "properties": {"barrier for holes": {"bar": "missed, with an error in a change of 0.63 eV, where 0.5 was allowed and predicting no change gives 1.03", "least_change_taken_as_resolved": "0.65 eV"}}, "failed": {"barrier for electrons": "an error in a change of 1.63 eV, against a bar of 0.50 and 1.60 for predicting no change"}}, "known_limit": "Against 12 measured cases on GaN and SiC, ten of this method's conduction edges were within about 0.8 eV, as often high as low. MgO's was about 3 eV too low, and that of an oxide of Al and Ti 1.5 eV too high. So a change in the barrier for electrons between insulators was no better than predicting none.", "caveats": ["By our own rule, a cell is partly crystallised if its cations' strongest Bragg peak is over half a perfect crystal's. Glassy ones have 0.15 to 0.4 of it, and some lie between.", "The hybrid's gaps of these glasses can miss those of real films by about 2 eV either way. Silica's is 9.9 eV against a measured 8.9 (Afanas'ev and Stesmans, 2000), and MgO's barriers on GaN are 2.3 eV for holes and 0.1 for electrons, against a measured 1.2 and 2.8 (Supardan and colleagues, 2019)."], "quench_ps": 14.4, "partly_crystallised": false, "strongest_bragg_peak_of_the_cations": 0.233, "barriers_ev": {"electrons": 0.856, "holes": 2.265}, "r2scan_gap_at_one_k_point_ev": 2.638, "largest_force_left_ev_angstrom": 0.067, "structure_from_learned_potential": {"lattice_angstrom": [[9.228, 5.328, 0.0], [-9.228, 5.328, 0.0], [0.0, 0.0, 45.84]], "sites_fractional": [["Si", 0.001, 0.5009, 0.5968], ["Si", 0.162, 0.8332, 0.5988], ["Si", 0.995, 0.005, 0.5995], ["Si", 0.1662, 0.3319, 0.5975], ["Si", 0.3288, 0.6635, 0.5988], ["Si", 0.3329, 0.1683, 0.5969], ["Si", 0.496, 0.4997, 0.5963], ["Si", 0.661, 0.8307, 0.5983], ["Si", 0.5065, 0.0084, 0.6005], ["Si", 0.6674, 0.3355, 0.5972], ["Si", 0.8274, 0.6628, 0.5959], ["Si", 0.8354, 0.1714, 0.5975], ["C", 0.1666, 0.6688, 0.5844], ["C", 0.3337, 0.0001, 0.5859], ["C", 0.1641, 0.1651, 0.584], ["C", 0.33, 0.5001, 0.5835], ["C", 0.4952, 0.8341, 0.5859], ["C", 0.5002, 0.3348, 0.5835], ["C", 0.6625, 0.6664, 0.5832], ["C", 0.8285, 0.9998, 0.5847], ["C", 0.6684, 0.1699, 0.5839], ["C", 0.8345, 0.4997, 0.5831], ["C", 0.9961, 0.8359, 0.5854], ["C", 0.002, 0.3349, 0.5835], ["Si", 0.1672, 0.6673, 0.5431], ["Si", 0.3338, 0.9997, 0.5437], ["Si", 0.1658, 0.1661, 0.5429], ["Si", 0.3325, 0.5001, 0.5427], ["Si", 0.4987, 0.8336, 0.5438], ["Si", 0.5002, 0.3336, 0.5426], ["Si", 0.6657, 0.6668, 0.5425], ["Si", 0.8324, 0.9997, 0.5433], ["Si", 0.6668, 0.167, 0.543], ["Si", 0.8335, 0.4995, 0.5424], ["Si", 0.9995, 0.8345, 0.5435], ["Si", 0.0003, 0.3335, 0.5427], ["C", 0.1667, 0.5, 0.5293], ["C", 0.3333, 0.8333, 0.5293], ["C", 0.1667, 1.0, 0.5293], ["C", 0.3333, 0.3333, 0.5293], ["C", 0.5, 0.6667, 0.5293], ["C", 0.5, 0.1667, 0.5293], ["C", 0.6667, 0.5, 0.5293], ["C", 0.8333, 0.8333, 0.5293], ["C", 0.6667, 1.0, 0.5293], ["C", 0.8333, 0.3333, 0.5293], ["C", 0.0, 0.6667, 0.5293], ["C", 0.0, 0.1667, 0.5293], ["Si", 0.1667, 0.5, 0.488], ["Si", 0.3333, 0.8333, 0.488], ["Si", 0.1667, 1.0, 0.488], ["Si", 0.3333, 0.3333, 0.488], ["Si", 0.5, 0.6667, 0.488], ["Si", 0.5, 0.1667, 0.488], ["Si", 0.6667, 0.5, 0.488], ["Si", 0.8333, 0.8333, 0.488], ["Si", 0.6667, 1.0, 0.488], ["Si", 0.8333, 0.3333, 0.488], ["Si", 0.0, 0.6667, 0.488], ["Si", 0.0, 0.1667, 0.488], ["C", 0.1667, 0.6667, 0.4742], ["C", 0.3333, 0.0, 0.4742], ["C", 0.1667, 0.1667, 0.4742], ["C", 0.3333, 0.5, 0.4742], ["C", 0.5, 0.8333, 0.4742], ["C", 0.5, 0.3333, 0.4742], ["C", 0.6667, 0.6667, 0.4742], ["C", 0.8333, 0.0, 0.4742], ["C", 0.6667, 0.1667, 0.4742], ["C", 0.8333, 0.5, 0.4742], ["C", 0.0, 0.8333, 0.4742], ["C", 0.0, 0.3333, 0.4742], ["Si", 0.1667, 0.6667, 0.433], ["Si", 0.3333, 0.0, 0.433], ["Si", 0.1667, 0.1667, 0.433], ["Si", 0.3333, 0.5, 0.433], ["Si", 0.5, 0.8333, 0.433], ["Si", 0.5, 0.3333, 0.433], ["Si", 0.6667, 0.6667, 0.433], ["Si", 0.8333, 0.0, 0.433], ["Si", 0.6667, 0.1667, 0.433], ["Si", 0.8333, 0.5, 0.433], ["Si", 0.0, 0.8333, 0.433], ["Si", 0.0, 0.3333, 0.433], ["C", 1.0, 0.5, 0.4194], ["C", 0.1667, 0.8333, 0.4194], ["C", 0.0, 0.0, 0.4194], ["C", 0.1667, 0.3333, 0.4194], ["C", 0.3333, 0.6667, 0.4194], ["C", 0.3333, 0.1667, 0.4194], ["C", 0.5, 0.5, 0.4194], ["C", 0.6667, 0.8333, 0.4194], ["C", 0.5, 1.0, 0.4194], ["C", 0.6667, 0.3333, 0.4194], ["C", 0.8333, 0.6667, 0.4194], ["C", 0.8333, 0.1667, 0.4194], ["Si", 1.0, 0.5, 0.3781], ["Si", 0.1667, 0.8333, 0.3781], ["Si", 0.0, 0.0, 0.3781], ["Si", 0.1667, 0.3333, 0.3781], ["Si", 0.3333, 0.6667, 0.3781], ["Si", 0.3333, 0.1667, 0.3781], ["Si", 0.5, 0.5, 0.3781], ["Si", 0.6667, 0.8333, 0.3781], ["Si", 0.5, 1.0, 0.3781], ["Si", 0.6667, 0.3333, 0.3781], ["Si", 0.8333, 0.6667, 0.3781], ["Si", 0.8333, 0.1667, 0.3781], ["C", 0.1667, 0.6667, 0.3644], ["C", 0.3333, 0.0, 0.3644], ["C", 0.1667, 0.1667, 0.3644], ["C", 0.3333, 0.5, 0.3644], ["C", 0.5, 0.8333, 0.3644], ["C", 0.5, 0.3333, 0.3644], ["C", 0.6667, 0.6667, 0.3644], ["C", 0.8333, 0.0, 0.3644], ["C", 0.6667, 0.1667, 0.3644], ["C", 0.8333, 0.5, 0.3644], ["C", 0.0, 0.8333, 0.3644], ["C", 0.0, 0.3333, 0.3644], ["H", 0.1667, 0.6667, 0.341], ["H", 0.3333, 0.0, 0.341], ["H", 0.1667, 0.1667, 0.341], ["H", 0.3333, 0.5, 0.341], ["H", 0.5, 0.8333, 0.341], ["H", 0.5, 0.3333, 0.341], ["H", 0.6667, 0.6667, 0.341], ["H", 0.8333, 0.0, 0.341], ["H", 0.6667, 0.1667, 0.341], ["H", 0.8333, 0.5, 0.341], ["H", 0.0, 0.8333, 0.341], ["H", 0.0, 0.3333, 0.341], ["Si", 0.0012, 0.5073, 0.9991], ["Si", 0.1678, 0.8374, 0.0005], ["Si", 0.0016, 0.0065, 0.9995], ["Si", 0.166, 0.3361, 0.9993], ["Si", 0.3349, 0.6758, 0.9989], ["Si", 0.3343, 0.1725, 0.0005], ["Si", 0.5006, 0.5033, 0.9996], ["Si", 0.6677, 0.8393, 0.9992], ["Si", 0.4998, 0.0052, 0.0008], ["Si", 0.6661, 0.3376, 0.9999], ["Si", 0.8344, 0.6709, 0.9995], ["Si", 0.836, 0.172, 0.9998], ["C", 0.1676, 0.6709, 0.0138], ["C", 0.3326, 0.0041, 0.0139], ["C", 0.1676, 0.1708, 0.0139], ["C", 0.3338, 0.5058, 0.012], ["C", 0.5017, 0.8383, 0.0136], ["C", 0.5008, 0.3376, 0.0145], ["C", 0.6676, 0.6712, 0.0126], ["C", 0.834, 0.0038, 0.0135], ["C", 0.6682, 0.1713, 0.013], ["C", 0.8334, 0.5037, 0.0132], ["C", 0.0006, 0.8378, 0.013], ["C", 0.0012, 0.3399, 0.0132], ["Si", 0.1669, 0.6671, 0.0548], ["Si", 0.3329, 0.0006, 0.055], ["Si", 0.1667, 0.1673, 0.0549], ["Si", 0.3332, 0.501, 0.0542], ["Si", 0.5004, 0.834, 0.0548], ["Si", 0.5001, 0.3341, 0.0551], ["Si", 0.6669, 0.6674, 0.0544], ["Si", 0.8333, 0.0005, 0.0547], ["Si", 0.6671, 0.1675, 0.0547], ["Si", 0.8333, 0.5005, 0.0546], ["Si", 0.0001, 0.8342, 0.0546], ["Si", 0.0003, 0.3347, 0.0545], ["C", 0.1667, 0.5, 0.0685], ["C", 0.3333, 0.8333, 0.0685], ["C", 0.1667, 1.0, 0.0685], ["C", 0.3333, 0.3333, 0.0685], ["C", 0.5, 0.6667, 0.0685], ["C", 0.5, 0.1667, 0.0685], ["C", 0.6667, 0.5, 0.0685], ["C", 0.8333, 0.8333, 0.0685], ["C", 0.6667, 1.0, 0.0685], ["C", 0.8333, 0.3333, 0.0685], ["C", 0.0, 0.6667, 0.0685], ["C", 0.0, 0.1667, 0.0685], ["Si", 0.1667, 0.5, 0.1099], ["Si", 0.3333, 0.8333, 0.1099], ["Si", 0.1667, 1.0, 0.1099], ["Si", 0.3333, 0.3333, 0.1099], ["Si", 0.5, 0.6667, 0.1099], ["Si", 0.5, 0.1667, 0.1099], ["Si", 0.6667, 0.5, 0.1099], ["Si", 0.8333, 0.8333, 0.1099], ["Si", 0.6667, 1.0, 0.1099], ["Si", 0.8333, 0.3333, 0.1099], ["Si", 0.0, 0.6667, 0.1099], ["Si", 0.0, 0.1667, 0.1099], ["C", 0.1667, 0.6667, 0.1236], ["C", 0.3333, 0.0, 0.1236], ["C", 0.1667, 0.1667, 0.1236], ["C", 0.3333, 0.5, 0.1236], ["C", 0.5, 0.8333, 0.1236], ["C", 0.5, 0.3333, 0.1236], ["C", 0.6667, 0.6667, 0.1236], ["C", 0.8333, 0.0, 0.1236], ["C", 0.6667, 0.1667, 0.1236], ["C", 0.8333, 0.5, 0.1236], ["C", 0.0, 0.8333, 0.1236], ["C", 0.0, 0.3333, 0.1236], ["Si", 0.1667, 0.6667, 0.1648], ["Si", 0.3333, 0.0, 0.1648], ["Si", 0.1667, 0.1667, 0.1648], ["Si", 0.3333, 0.5, 0.1648], ["Si", 0.5, 0.8333, 0.1648], ["Si", 0.5, 0.3333, 0.1648], ["Si", 0.6667, 0.6667, 0.1648], ["Si", 0.8333, 0.0, 0.1648], ["Si", 0.6667, 0.1667, 0.1648], ["Si", 0.8333, 0.5, 0.1648], ["Si", 0.0, 0.8333, 0.1648], ["Si", 0.0, 0.3333, 0.1648], ["C", 1.0, 0.5, 0.1784], ["C", 0.1667, 0.8333, 0.1784], ["C", 0.0, 0.0, 0.1784], ["C", 0.1667, 0.3333, 0.1784], ["C", 0.3333, 0.6667, 0.1784], ["C", 0.3333, 0.1667, 0.1784], ["C", 0.5, 0.5, 0.1784], ["C", 0.6667, 0.8333, 0.1784], ["C", 0.5, 1.0, 0.1784], ["C", 0.6667, 0.3333, 0.1784], ["C", 0.8333, 0.6667, 0.1784], ["C", 0.8333, 0.1667, 0.1784], ["Si", 1.0, 0.5, 0.2197], ["Si", 0.1667, 0.8333, 0.2197], ["Si", 0.0, 0.0, 0.2197], ["Si", 0.1667, 0.3333, 0.2197], ["Si", 0.3333, 0.6667, 0.2197], ["Si", 0.3333, 0.1667, 0.2197], ["Si", 0.5, 0.5, 0.2197], ["Si", 0.6667, 0.8333, 0.2197], ["Si", 0.5, 1.0, 0.2197], ["Si", 0.6667, 0.3333, 0.2197], ["Si", 0.8333, 0.6667, 0.2197], ["Si", 0.8333, 0.1667, 0.2197], ["C", 0.1667, 0.6667, 0.2335], ["C", 0.3333, 0.0, 0.2335], ["C", 0.1667, 0.1667, 0.2335], ["C", 0.3333, 0.5, 0.2335], ["C", 0.5, 0.8333, 0.2335], ["C", 0.5, 0.3333, 0.2335], ["C", 0.6667, 0.6667, 0.2335], ["C", 0.8333, 0.0, 0.2335], ["C", 0.6667, 0.1667, 0.2335], ["C", 0.8333, 0.5, 0.2335], ["C", 0.0, 0.8333, 0.2335], ["C", 0.0, 0.3333, 0.2335], ["H", 0.1667, 0.6667, 0.2568], ["H", 0.3333, 0.0, 0.2568], ["H", 0.1667, 0.1667, 0.2568], ["H", 0.3333, 0.5, 0.2568], ["H", 0.5, 0.8333, 0.2568], ["H", 0.5, 0.3333, 0.2568], ["H", 0.6667, 0.6667, 0.2568], ["H", 0.8333, 0.0, 0.2568], ["H", 0.6667, 0.1667, 0.2568], ["H", 0.8333, 0.5, 0.2568], ["H", 0.0, 0.8333, 0.2568], ["H", 0.0, 0.3333, 0.2568], ["O", 0.3179, 0.6386, 0.636], ["O", 0.1491, 0.7243, 0.7878], ["O", 0.639, 0.8103, 0.6333], ["Ta", 0.1516, 0.0571, 0.7188], ["O", 0.9967, 0.9732, 0.7471], ["Ta", 0.5211, 0.6882, 0.6654], ["O", 0.6409, 0.8099, 0.8442], ["O", 0.1081, 0.943, 0.813], ["O", 0.6535, 0.3386, 0.964], ["O", 0.5901, 0.5095, 0.7794], ["O", 0.5232, 0.3652, 0.677], ["O", 0.1585, 0.9507, 0.6852], ["Ta", 0.7357, 0.5204, 0.665], ["O", 0.9532, 0.6285, 0.7415], ["O", 0.3394, 0.1873, 0.6322], ["O", 0.5519, 0.2201, 0.8636], ["Ta", 0.4958, 0.3652, 0.8701], ["Ta", 0.3539, 0.3274, 0.6597], ["O", 0.6578, 0.7298, 0.9068], ["O", 0.8003, 0.126, 0.6823], ["O", 0.1688, 0.8305, 0.964], ["O", 0.5528, 0.1103, 0.7551], ["O", 0.0029, 0.0233, 0.964], ["O", 0.6565, 0.6389, 0.6789], ["O", 0.3485, 0.4732, 0.7554], ["O", 0.188, 0.9051, 0.7371], ["O", 0.1272, 0.1568, 0.9061], ["O", 0.7092, 0.9793, 0.738], ["Ge", 0.4991, 0.3367, 0.9491], ["O", 0.3456, 0.1861, 0.9646], ["O", 0.1766, 0.6783, 0.6809], ["O", 0.2675, 0.2383, 0.7962], ["O", 0.9364, 0.004, 0.6963], ["O", 0.6662, 0.5547, 0.8673], ["Ge", 0.5471, 0.9425, 0.7558], ["O", 0.7998, 0.6309, 0.6302], ["O", 0.1661, 0.8553, 0.8693], ["O", 0.1485, 0.317, 0.9642], ["O", 0.6652, 0.8377, 0.9636], ["O", 0.3769, 0.8038, 0.7448], ["Ge", 0.1438, 0.5307, 0.658], ["O", 0.1854, 0.7143, 0.9152], ["O", 0.0698, 0.3722, 0.6798], ["O", 0.8629, 0.6852, 0.7904], ["O", 0.1444, 0.5178, 0.8676], ["O", 0.01, 0.5065, 0.6325], ["Ta", 0.839, 0.0299, 0.841], ["O", 0.921, 0.5775, 0.9016], ["Ta", 0.2314, 0.4333, 0.7229], ["O", 0.4987, 0.3378, 0.9119], ["Ta", 0.1397, 0.3409, 0.8806], ["O", 0.0019, 0.5343, 0.9635], ["O", 0.8526, 0.6767, 0.9635], ["O", 0.7446, 0.7302, 0.7344], ["O", 0.4831, 0.0008, 0.9654], ["O", 0.8517, 0.1899, 0.633], ["O", 0.8773, 0.0204, 0.8051], ["Ge", 0.8313, 0.9231, 0.7299], ["O", 0.7862, 0.3801, 0.6795], ["O", 0.2688, 0.1399, 0.8589], ["O", 0.6604, 0.4017, 0.7346], ["O", 0.5296, 0.8143, 0.6901], ["Ge", 0.717, 0.7361, 0.8713], ["O", 0.8281, 0.0309, 0.9156], ["O", 0.8503, 0.1739, 0.9644], ["O", 0.3394, 0.4108, 0.8784], ["O", 0.3936, 0.6034, 0.8126], ["O", 0.5663, 0.894, 0.7914], ["Ta", 0.1758, 0.0032, 0.8954], ["O", 0.026, 0.8564, 0.9176], ["Ge", 0.6728, 0.8767, 0.9267], ["O", 0.0147, 0.2066, 0.8533], ["O", 0.7016, 0.0994, 0.8389], ["Ge", 0.0274, 0.7566, 0.8088], ["Ge", 0.5264, 0.0755, 0.8406], ["O", 0.1695, 0.3275, 0.6334], ["Ta", 0.3588, 0.8599, 0.9376], ["O", 0.1445, 0.5385, 0.7337], ["Ge", 0.2676, 0.1072, 0.8203], ["Ta", 0.4112, 0.4466, 0.795], ["Ta", 0.9798, 0.1582, 0.6653], ["Ge", 0.4908, 0.7876, 0.8223], ["O", 0.422, 0.8775, 0.8438], ["O", 0.5467, 0.1375, 0.6952], ["O", 0.0362, 0.3346, 0.9137], ["Ta", 0.68, 0.1875, 0.6648], ["O", 0.916, 0.6671, 0.6802], ["O", 0.9892, 0.6388, 0.8387], ["O", 0.6728, 0.3393, 0.6329], ["O", 0.502, 0.4914, 0.9638], ["O", 0.9845, 0.0307, 0.6348], ["O", 0.5146, 0.8787, 0.9154], ["Ge", 0.0957, 0.7822, 0.6704], ["Ta", 0.9982, 0.6805, 0.9388], ["O", 0.327, 0.0104, 0.9161], ["O", 0.4777, 0.4926, 0.632], ["Ta", 0.1687, 0.728, 0.7473], ["O", 0.3519, 0.497, 0.6849], ["O", 0.3534, 0.1913, 0.7276], ["Ta", 0.7697, 0.5911, 0.7542], ["O", 0.1243, 0.2402, 0.729], ["O", 0.1817, 0.1943, 0.6799], ["O", 0.3396, 0.706, 0.9635], ["O", 0.8842, 0.8881, 0.8624], ["Ge", 0.5308, 0.2165, 0.7285], ["O", 0.1488, 0.8255, 0.6338], ["Ta", 0.9955, 0.1694, 0.9395], ["O", 0.4242, 0.0954, 0.8124], ["O", 0.468, 0.3934, 0.8304], ["O", 0.5424, 0.0425, 0.6353], ["Ta", 0.0779, 0.6512, 0.8754]]}, "structure_after_r2scan": {"lattice_angstrom": [[9.228, 5.328, 0.0], [-9.228, 5.328, 0.0], [0.0, 0.0, 45.84]], "sites_fractional": [["Si", 0.0031, 0.4983, 0.5975], ["Si", 0.1633, 0.8291, 0.5988], ["Si", 0.9967, 0.0028, 0.5994], ["Si", 0.1678, 0.3329, 0.5973], ["Si", 0.3322, 0.6628, 0.5986], ["Si", 0.333, 0.1653, 0.5967], ["Si", 0.4972, 0.4967, 0.5963], ["Si", 0.6626, 0.8288, 0.5983], ["Si", 0.5061, 0.0056, 0.6], ["Si", 0.6683, 0.3335, 0.5971], ["Si", 0.8289, 0.6608, 0.5964], ["Si", 0.8357, 0.1682, 0.5979], ["C", 0.168, 0.666, 0.5845], ["C", 0.3334, 0.9974, 0.5858], ["C", 0.1652, 0.165, 0.5843], ["C", 0.3324, 0.4992, 0.5835], ["C", 0.4976, 0.8332, 0.5858], ["C", 0.5007, 0.3321, 0.5835], ["C", 0.6641, 0.6644, 0.5836], ["C", 0.8298, 0.9978, 0.585], ["C", 0.6693, 0.168, 0.584], ["C", 0.8363, 0.4983, 0.5836], ["C", 0.9977, 0.8339, 0.5858], ["C", 0.0018, 0.3322, 0.5838], ["Si", 0.1673, 0.6666, 0.5431], ["Si", 0.3336, 0.9991, 0.5436], ["Si", 0.1659, 0.1662, 0.543], ["Si", 0.3329, 0.5, 0.5426], ["Si", 0.499, 0.8334, 0.5437], ["Si", 0.5003, 0.3332, 0.5426], ["Si", 0.6659, 0.6663, 0.5427], ["Si", 0.8325, 0.9994, 0.5434], ["Si", 0.6672, 0.1668, 0.543], ["Si", 0.8341, 0.4993, 0.5427], ["Si", 0.9996, 0.834, 0.5436], ["Si", 0.0002, 0.3331, 0.5428], ["C", 0.1667, 0.5, 0.5293], ["C", 0.3333, 0.8333, 0.5293], ["C", 0.1667, 1.0, 0.5293], ["C", 0.3333, 0.3333, 0.5293], ["C", 0.5, 0.6667, 0.5293], ["C", 0.5, 0.1667, 0.5293], ["C", 0.6667, 0.5, 0.5293], ["C", 0.8333, 0.8333, 0.5293], ["C", 0.6667, 1.0, 0.5293], ["C", 0.8333, 0.3333, 0.5293], ["C", 0.0, 0.6667, 0.5293], ["C", 0.0, 0.1667, 0.5293], ["Si", 0.1667, 0.5, 0.488], ["Si", 0.3333, 0.8333, 0.488], ["Si", 0.1667, 1.0, 0.488], ["Si", 0.3333, 0.3333, 0.488], ["Si", 0.5, 0.6667, 0.488], ["Si", 0.5, 0.1667, 0.488], ["Si", 0.6667, 0.5, 0.488], ["Si", 0.8333, 0.8333, 0.488], ["Si", 0.6667, 1.0, 0.488], ["Si", 0.8333, 0.3333, 0.488], ["Si", 0.0, 0.6667, 0.488], ["Si", 0.0, 0.1667, 0.488], ["C", 0.1667, 0.6667, 0.4742], ["C", 0.3333, 0.0, 0.4742], ["C", 0.1667, 0.1667, 0.4742], ["C", 0.3333, 0.5, 0.4742], ["C", 0.5, 0.8333, 0.4742], ["C", 0.5, 0.3333, 0.4742], ["C", 0.6667, 0.6667, 0.4742], ["C", 0.8333, 0.0, 0.4742], ["C", 0.6667, 0.1667, 0.4742], ["C", 0.8333, 0.5, 0.4742], ["C", 0.0, 0.8333, 0.4742], ["C", 0.0, 0.3333, 0.4742], ["Si", 0.1667, 0.6667, 0.433], ["Si", 0.3333, 0.0, 0.433], ["Si", 0.1667, 0.1667, 0.433], ["Si", 0.3333, 0.5, 0.433], ["Si", 0.5, 0.8333, 0.433], ["Si", 0.5, 0.3333, 0.433], ["Si", 0.6667, 0.6667, 0.433], ["Si", 0.8333, 0.0, 0.433], ["Si", 0.6667, 0.1667, 0.433], ["Si", 0.8333, 0.5, 0.433], ["Si", 0.0, 0.8333, 0.433], ["Si", 0.0, 0.3333, 0.433], ["C", 1.0, 0.5, 0.4194], ["C", 0.1667, 0.8333, 0.4194], ["C", 0.0, 0.0, 0.4194], ["C", 0.1667, 0.3333, 0.4194], ["C", 0.3333, 0.6667, 0.4194], ["C", 0.3333, 0.1667, 0.4194], ["C", 0.5, 0.5, 0.4194], ["C", 0.6667, 0.8333, 0.4194], ["C", 0.5, 1.0, 0.4194], ["C", 0.6667, 0.3333, 0.4194], ["C", 0.8333, 0.6667, 0.4194], ["C", 0.8333, 0.1667, 0.4194], ["Si", 1.0, 0.5, 0.3781], ["Si", 0.1667, 0.8333, 0.3781], ["Si", 0.0, 0.0, 0.3781], ["Si", 0.1667, 0.3333, 0.3781], ["Si", 0.3333, 0.6667, 0.3781], ["Si", 0.3333, 0.1667, 0.3781], ["Si", 0.5, 0.5, 0.3781], ["Si", 0.6667, 0.8333, 0.3781], ["Si", 0.5, 1.0, 0.3781], ["Si", 0.6667, 0.3333, 0.3781], ["Si", 0.8333, 0.6667, 0.3781], ["Si", 0.8333, 0.1667, 0.3781], ["C", 0.1667, 0.6667, 0.3644], ["C", 0.3333, 0.0, 0.3644], ["C", 0.1667, 0.1667, 0.3644], ["C", 0.3333, 0.5, 0.3644], ["C", 0.5, 0.8333, 0.3644], ["C", 0.5, 0.3333, 0.3644], ["C", 0.6667, 0.6667, 0.3644], ["C", 0.8333, 0.0, 0.3644], ["C", 0.6667, 0.1667, 0.3644], ["C", 0.8333, 0.5, 0.3644], ["C", 0.0, 0.8333, 0.3644], ["C", 0.0, 0.3333, 0.3644], ["H", 0.1667, 0.6667, 0.341], ["H", 0.3333, 0.0, 0.341], ["H", 0.1667, 0.1667, 0.341], ["H", 0.3333, 0.5, 0.341], ["H", 0.5, 0.8333, 0.341], ["H", 0.5, 0.3333, 0.341], ["H", 0.6667, 0.6667, 0.341], ["H", 0.8333, 0.0, 0.341], ["H", 0.6667, 0.1667, 0.341], ["H", 0.8333, 0.5, 0.341], ["H", 0.0, 0.8333, 0.341], ["H", 0.0, 0.3333, 0.341], ["Si", 0.0002, 0.5022, 0.9999], ["Si", 0.1666, 0.8328, 0.0005], ["Si", 0.0009, 0.0022, 1.0], ["Si", 0.1647, 0.3315, 0.9994], ["Si", 0.3341, 0.6712, 0.9995], ["Si", 0.3336, 0.1687, 0.0007], ["Si", 0.4998, 0.4991, 0.9994], ["Si", 0.6669, 0.8347, 0.9994], ["Si", 0.4987, 0.001, 0.0009], ["Si", 0.6654, 0.334, 0.0002], ["Si", 0.8341, 0.6668, 0.9997], ["Si", 0.8349, 0.1676, 0.0], ["C", 0.1669, 0.6672, 0.014], ["C", 0.3316, 0.0005, 0.0138], ["C", 0.1671, 0.1673, 0.014], ["C", 0.3331, 0.5017, 0.0119], ["C", 0.5014, 0.835, 0.0137], ["C", 0.5001, 0.3344, 0.0146], ["C", 0.667, 0.6673, 0.0125], ["C", 0.833, 1.0, 0.0136], ["C", 0.6674, 0.1677, 0.013], ["C", 0.8327, 0.5001, 0.0135], ["C", 0.0002, 0.8344, 0.0131], ["C", 0.0003, 0.3357, 0.0134], ["Si", 0.1667, 0.6665, 0.0549], ["Si", 0.3325, 0.9998, 0.055], ["Si", 0.1667, 0.1667, 0.0549], ["Si", 0.3331, 0.5002, 0.0542], ["Si", 0.5004, 0.8335, 0.0548], ["Si", 0.5, 0.3336, 0.0551], ["Si", 0.6667, 0.6666, 0.0544], ["Si", 0.8331, 0.9998, 0.0547], ["Si", 0.6669, 0.1668, 0.0546], ["Si", 0.833, 0.4998, 0.0548], ["Si", 0.0, 0.8336, 0.0547], ["Si", 0.0001, 0.3339, 0.0546], ["C", 0.1667, 0.5, 0.0685], ["C", 0.3333, 0.8333, 0.0685], ["C", 0.1667, 1.0, 0.0685], ["C", 0.3333, 0.3333, 0.0685], ["C", 0.5, 0.6667, 0.0685], ["C", 0.5, 0.1667, 0.0685], ["C", 0.6667, 0.5, 0.0685], ["C", 0.8333, 0.8333, 0.0685], ["C", 0.6667, 1.0, 0.0685], ["C", 0.8333, 0.3333, 0.0685], ["C", 0.0, 0.6667, 0.0685], ["C", 0.0, 0.1667, 0.0685], ["Si", 0.1667, 0.5, 0.1099], ["Si", 0.3333, 0.8333, 0.1099], ["Si", 0.1667, 1.0, 0.1099], ["Si", 0.3333, 0.3333, 0.1099], ["Si", 0.5, 0.6667, 0.1099], ["Si", 0.5, 0.1667, 0.1099], ["Si", 0.6667, 0.5, 0.1099], ["Si", 0.8333, 0.8333, 0.1099], ["Si", 0.6667, 1.0, 0.1099], ["Si", 0.8333, 0.3333, 0.1099], ["Si", 0.0, 0.6667, 0.1099], ["Si", 0.0, 0.1667, 0.1099], ["C", 0.1667, 0.6667, 0.1236], ["C", 0.3333, 0.0, 0.1236], ["C", 0.1667, 0.1667, 0.1236], ["C", 0.3333, 0.5, 0.1236], ["C", 0.5, 0.8333, 0.1236], ["C", 0.5, 0.3333, 0.1236], ["C", 0.6667, 0.6667, 0.1236], ["C", 0.8333, 0.0, 0.1236], ["C", 0.6667, 0.1667, 0.1236], ["C", 0.8333, 0.5, 0.1236], ["C", 0.0, 0.8333, 0.1236], ["C", 0.0, 0.3333, 0.1236], ["Si", 0.1667, 0.6667, 0.1648], ["Si", 0.3333, 0.0, 0.1648], ["Si", 0.1667, 0.1667, 0.1648], ["Si", 0.3333, 0.5, 0.1648], ["Si", 0.5, 0.8333, 0.1648], ["Si", 0.5, 0.3333, 0.1648], ["Si", 0.6667, 0.6667, 0.1648], ["Si", 0.8333, 0.0, 0.1648], ["Si", 0.6667, 0.1667, 0.1648], ["Si", 0.8333, 0.5, 0.1648], ["Si", 0.0, 0.8333, 0.1648], ["Si", 0.0, 0.3333, 0.1648], ["C", 1.0, 0.5, 0.1784], ["C", 0.1667, 0.8333, 0.1784], ["C", 0.0, 0.0, 0.1784], ["C", 0.1667, 0.3333, 0.1784], ["C", 0.3333, 0.6667, 0.1784], ["C", 0.3333, 0.1667, 0.1784], ["C", 0.5, 0.5, 0.1784], ["C", 0.6667, 0.8333, 0.1784], ["C", 0.5, 1.0, 0.1784], ["C", 0.6667, 0.3333, 0.1784], ["C", 0.8333, 0.6667, 0.1784], ["C", 0.8333, 0.1667, 0.1784], ["Si", 1.0, 0.5, 0.2197], ["Si", 0.1667, 0.8333, 0.2197], ["Si", 0.0, 0.0, 0.2197], ["Si", 0.1667, 0.3333, 0.2197], ["Si", 0.3333, 0.6667, 0.2197], ["Si", 0.3333, 0.1667, 0.2197], ["Si", 0.5, 0.5, 0.2197], ["Si", 0.6667, 0.8333, 0.2197], ["Si", 0.5, 1.0, 0.2197], ["Si", 0.6667, 0.3333, 0.2197], ["Si", 0.8333, 0.6667, 0.2197], ["Si", 0.8333, 0.1667, 0.2197], ["C", 0.1667, 0.6667, 0.2335], ["C", 0.3333, 0.0, 0.2335], ["C", 0.1667, 0.1667, 0.2335], ["C", 0.3333, 0.5, 0.2335], ["C", 0.5, 0.8333, 0.2335], ["C", 0.5, 0.3333, 0.2335], ["C", 0.6667, 0.6667, 0.2335], ["C", 0.8333, 0.0, 0.2335], ["C", 0.6667, 0.1667, 0.2335], ["C", 0.8333, 0.5, 0.2335], ["C", 0.0, 0.8333, 0.2335], ["C", 0.0, 0.3333, 0.2335], ["H", 0.1667, 0.6667, 0.2568], ["H", 0.3333, 0.0, 0.2568], ["H", 0.1667, 0.1667, 0.2568], ["H", 0.3333, 0.5, 0.2568], ["H", 0.5, 0.8333, 0.2568], ["H", 0.5, 0.3333, 0.2568], ["H", 0.6667, 0.6667, 0.2568], ["H", 0.8333, 0.0, 0.2568], ["H", 0.6667, 0.1667, 0.2568], ["H", 0.8333, 0.5, 0.2568], ["H", 0.0, 0.8333, 0.2568], ["H", 0.0, 0.3333, 0.2568], ["O", 0.3277, 0.6389, 0.6357], ["O", 0.1519, 0.6988, 0.7867], ["O", 0.6428, 0.809, 0.6336], ["Ta", 0.1515, 0.0286, 0.7187], ["O", 0.9952, 0.933, 0.7461], ["Ta", 0.5206, 0.6823, 0.6645], ["O", 0.6357, 0.7808, 0.8441], ["O", 0.1011, 0.9118, 0.8128], ["O", 0.653, 0.3341, 0.9643], ["O", 0.5907, 0.4837, 0.7794], ["O", 0.5179, 0.3518, 0.6785], ["O", 0.1537, 0.927, 0.6846], ["Ta", 0.7345, 0.5103, 0.6645], ["O", 0.953, 0.5948, 0.7414], ["O", 0.336, 0.1799, 0.6321], ["O", 0.5384, 0.1842, 0.8643], ["Ta", 0.4907, 0.3382, 0.8697], ["Ta", 0.3547, 0.3186, 0.6597], ["O", 0.6544, 0.7127, 0.9071], ["O", 0.7908, 0.1033, 0.683], ["O", 0.1663, 0.8203, 0.964], ["O", 0.5489, 0.0722, 0.7544], ["O", 0.0018, 0.0151, 0.9643], ["O", 0.6521, 0.6257, 0.6785], ["O", 0.3496, 0.4388, 0.7532], ["O", 0.1891, 0.8708, 0.7354], ["O", 0.1247, 0.1412, 0.9063], ["O", 0.7111, 0.9433, 0.7399], ["Ge", 0.4986, 0.3297, 0.949], ["O", 0.3454, 0.181, 0.9649], ["O", 0.1741, 0.65, 0.6811], ["O", 0.2653, 0.2091, 0.7958], ["O", 0.9325, 0.9811, 0.6962], ["O", 0.6621, 0.53, 0.8681], ["Ge", 0.5443, 0.9052, 0.7553], ["O", 0.8036, 0.6294, 0.6309], ["O", 0.1659, 0.8356, 0.87], ["O", 0.1451, 0.309, 0.9643], ["O", 0.6635, 0.829, 0.9638], ["O", 0.3758, 0.7627, 0.7447], ["Ge", 0.1534, 0.5032, 0.657], ["O", 0.1846, 0.6989, 0.9161], ["O", 0.0593, 0.3455, 0.6808], ["O", 0.8612, 0.6475, 0.7904], ["O", 0.1508, 0.5004, 0.8684], ["O", 0.0174, 0.498, 0.6334], ["Ta", 0.8338, 0.0036, 0.8408], ["O", 0.9233, 0.5623, 0.902], ["Ta", 0.2228, 0.3955, 0.7221], ["O", 0.4984, 0.3207, 0.9118], ["Ta", 0.1369, 0.3176, 0.8801], ["O", 0.0003, 0.5226, 0.9641], ["O", 0.8533, 0.6682, 0.9637], ["O", 0.7448, 0.6959, 0.7338], ["O", 0.4812, 0.9929, 0.9653], ["O", 0.8481, 0.1809, 0.634], ["O", 0.8746, 0.9947, 0.8051], ["Ge", 0.8302, 0.888, 0.7291], ["O", 0.7775, 0.3634, 0.6801], ["O", 0.2592, 0.1157, 0.858], ["O", 0.6576, 0.3649, 0.7363], ["O", 0.5302, 0.8039, 0.6904], ["Ge", 0.712, 0.7112, 0.8717], ["O", 0.8254, 0.0169, 0.916], ["O", 0.8491, 0.1668, 0.9645], ["O", 0.3375, 0.3854, 0.8775], ["O", 0.39, 0.5715, 0.8119], ["O", 0.5607, 0.8651, 0.7919], ["Ta", 0.1689, 0.9842, 0.8953], ["O", 0.0203, 0.8406, 0.9175], ["Ge", 0.6706, 0.8613, 0.9266], ["O", 0.0057, 0.1829, 0.8535], ["O", 0.6913, 0.0663, 0.8397], ["Ge", 0.0285, 0.7266, 0.8081], ["Ge", 0.5156, 0.0408, 0.8411], ["O", 0.1738, 0.3391, 0.634], ["Ta", 0.358, 0.8494, 0.938], ["O", 0.1387, 0.4978, 0.7353], ["Ge", 0.2603, 0.0764, 0.8199], ["Ta", 0.4099, 0.4169, 0.7938], ["Ta", 0.971, 0.1389, 0.6667], ["Ge", 0.4842, 0.755, 0.8221], ["O", 0.4131, 0.8416, 0.8441], ["O", 0.5414, 0.1146, 0.6944], ["O", 0.0351, 0.3192, 0.9129], ["Ta", 0.6787, 0.1745, 0.6643], ["O", 0.9164, 0.6487, 0.6803], ["O", 0.9959, 0.6157, 0.8387], ["O", 0.6723, 0.3355, 0.6331], ["O", 0.5004, 0.4843, 0.9636], ["O", 0.989, 0.0279, 0.635], ["O", 0.5122, 0.8642, 0.9158], ["Ge", 0.098, 0.7571, 0.6697], ["Ta", 0.996, 0.6658, 0.9392], ["O", 0.3198, 0.995, 0.9166], ["O", 0.481, 0.4852, 0.6323], ["Ta", 0.1682, 0.6947, 0.7462], ["O", 0.3409, 0.4879, 0.6827], ["O", 0.3508, 0.1583, 0.7291], ["Ta", 0.7699, 0.5574, 0.7541], ["O", 0.1159, 0.2044, 0.7312], ["O", 0.1848, 0.186, 0.6813], ["O", 0.3388, 0.6979, 0.9641], ["O", 0.8796, 0.8652, 0.8632], ["Ge", 0.528, 0.1825, 0.7288], ["O", 0.1526, 0.8145, 0.634], ["Ta", 0.9923, 0.1596, 0.94], ["O", 0.4145, 0.0596, 0.8127], ["O", 0.4693, 0.3666, 0.8297], ["O", 0.5383, 0.0355, 0.6351], ["Ta", 0.082, 0.6325, 0.876]]}, "definitions": "The barrier for holes is the channel's valence edge less the insulator's, and that for electrons is the insulator's conduction edge less the channel's. By our own rule, the glass's valence edge passes over one filled level for every 20 anions, which in oxides usually puts it 0.2 to 0.7 eV under the highest, and with nitrogen can put it further. Its conduction edge passes over up to as many empty levels that are spread over fewer than ten atoms.", "run_times": ["r²SCAN and HSE06 on the channel's crystal (8 atoms): 8 s on 16 vCPUs (Intel Xeon).", "melt, quench and vibrations of the glass with PET-MAD, 6 runs (99 atoms): 1,919 to 2,270 s each on 4 vCPUs (AMD EPYC).", "r²SCAN relaxation of the glass in the DFT code, 6 runs (99 atoms): 188 to 647 s each on 16 vCPUs (AMD EPYC, Intel Xeon).", "levels of the glass in the DFT code, once with HSE06 and twice with dielectric-dependent PBE0, 6 runs (99 atoms): 262 to 554 s each on 16 vCPUs (AMD EPYC, Intel Xeon).", "melt and quench of the insulator on the channel with PET-MAD, 10 runs (279 atoms): 1,323 to 2,116 s each on 16 vCPUs (AMD EPYC).", "r²SCAN relaxation of the stack in the DFT code, 10 runs (375 atoms): 191 to 733 s each on 16 vCPUs (AMD EPYC, Intel Xeon)."]}